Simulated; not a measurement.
{"formula": "NbCoRuGa", "space_group": "F-43m", "property": "optical response and colour of a metal", "method": {"name": "r²SCAN", "program": "dft", "known_error": "In our tests on 21 metals, its reflectance near 633 nm missed the measured one by 4 percentage points in the median, but by 19 to 28 in copper, TiN and AuAl₂, and in an earlier test by 38 in VN."}, "notes": ["The spectrum is that of independent particles, without local fields or spin–orbit coupling. The free electrons' damping isn't calculated, but taken as 0.1 eV. The transitions between bands are smeared by 0.1 eV, and their lifetimes, which would smooth peaks and dips, are left out.", "A reflectance is a flat surface's at normal incidence, and the colour is that of its mirror reflection in daylight. They and ε are means over polarisations. The film is free-standing and has that mean ε, and the sunlight is AM1.5G. The sphere is far smaller than the wavelength, and a value for a range is a mean over photon energy. The dip is the lowest clear local minimum from 390 to 750 nm, and its place is only rough.", "These are the figures of the magnetic order that is given, and can change much with that order. The plasma energy and colour can be far off if the moments are false. Its magnetic order, with its orbitals, has less symmetry than the structure, and so adds to any difference between polarisations. Domains, or warmth, would average that part out.", "The lowest plasmon is taken as the first energy at which ε₁ rises through zero with an ε₂ under 2, or under 5 if that zero is sharp. The strongest peak of energy loss can lie far higher. Over 8 eV ε₁ often grazes zero, so the plasmon can be many eV wide, and another zero could have counted. Its energy hasn't been tested against measurement.", "The remaining notes are on the crystal's structure and ground state.", "r²SCAN puts the magnetic metals Cr, Fe and Co too low in energy beside many of their compounds, so one that has been made can seem unstable, most of all where that element is among its competing phases.", "r²SCAN can give a metal moments that are too large, or that the real one lacks, and can choose the wrong order."], "structure": {"cell": {"a": 6.075}, "sites": [["Nb", "4a", 0, 0, 0], ["Co", "4c", 0.25, 0.25, 0.25], ["Ru", "4d", 0.75, 0.75, 0.75], ["Ga", "4b", 0.5, 0.5, 0.5]], "relaxed_in": "r²SCAN", "starting_structure": "a calculated one from the Open Quantum Materials Database"}, "values": {"unscreened_plasma_energy_of_free_electrons_eV": 2.78, "polarisation_of_plasmon_and_onset": "in the direction in which the crystal conducts best", "lowest_plasmon_eV": 16.04, "interband_onset_eV": null, "reflectance_percent": {"450 nm": 56, "550 nm": 51, "633 nm": 47, "650 nm": 47}, "permittivity_at_633_nm": {"ε1": 18, "ε2": 17}, "dip_in_reflectance": {"wavelength_nm": 630, "reflectance_percent": 47}, "interband_ε2": {"0.5 eV": 33, "0.75 eV": 19, "1 eV": 14, "1.25 eV": 21, "1.5 eV": 22, "2 eV": 16, "3 eV": 32, "5 eV": 12}, "colour_CIELAB": {"L*": 76, "a*": -2, "b*": -5, "C*": 5}, "sunlight_absorbed_by_an_opaque_piece_percent": 48, "daylight_through_a_10_nm_film_percent": 18, "width_of_hyperbolic_range_eV": null, "absorption_of_a_small_sphere_in_water_um2_per_um3": {"400 to 700 nm": 5.8, "700 to 1350 nm": 3.0}, "mean_interband_ε2_from_800_to_2500_nm": 20}, "ground_state": {"method": "r²SCAN", "program": "dft", "energy_above_hull_meV_per_atom": 67, "magnetic_order": "antiferromagnetic"}, "notes_on_the_results": {"notes": ["The free electrons' plasma energy is 2.78 eV (2.9 at 17° from a, 2.9 at 17° from b and 2.6 along c). The plasmon is given for light polarised in the direction in which the crystal conducts best. That polarisation's ε₁ first rises through zero at 0.60 eV, but with an ε₂ of 30 that is too damped to count as a plasmon. The lowest zero that is sharp, or has little loss, is the plasmon at 16.04 eV.", "Up to 8 eV, the mean ε₂ of the transitions between bands has local peaks of 22 at 1.6 eV and 36 at 3.2 eV. For light polarised in the direction in which the crystal conducts best, the ε₂ of the transitions between bands is already over 1 at 0.3 eV, the lowest energy that is looked at, so no onset is given. A clear window, in which it stays under 1 just above the plasmon, is looked for only where the plasmon lies under 5 eV.", "Between 0.5 and 5 eV, a small sphere of it in water absorbs with its most prominent peak at 1.88 eV, where its cross-section for each volume is 5.1 μm² per μm³ and ε is 14 + 18i for the polarisation that absorbs most. By 5 eV that cross-section has risen further, to 44. The sphere's plasmon needs ε₁ near −3.5 and a small ε₂.", "From 0.38 eV to 0.60 eV, ε₁ is negative for one polarisation and positive for another, and that is the widest of several such stretches. But to count as hyperbolic it has to be larger in size than ε₂ in both, and no such range is 0.05 eV wide. Within that stretch it comes nearest at 0.42 eV, where ε is −6.2 + 48i along a and 4.8 + 38i along c.", "The order of its spins splits polarisations that the structure makes alike, so its contrast between polarisations and any hyperbolic range may owe something to that order, and aren't given as values."]}, "run_times": {"this_property": ["r²SCAN single point with independent-particle optics (8 atoms, 768 k-points, 384-point k-mesh for the optics, 126 bands, k·p interpolation between the k-points, spin-polarised): 3.0 min on 4 vCPUs (AMD EPYC)."]}}